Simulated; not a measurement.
{"formula": "V6PdPt", "space_group": "Pm-3", "property": "altermagnetism and spin splitting", "method": {"name": "r²SCAN", "program": "dft", "known_error": "Its classing of a given order agreed with a second analysis for all 137 antiferromagnets in our tests, so it is as sure as the calculated order and structure."}, "notes": ["The values leave out spin–orbit coupling.", "The remaining notes are on the crystal's structure and ground state.", "r²SCAN can give a metal moments that are too large, or that the real one lacks, and can choose the wrong order."], "structure": {"cell": {"a": 4.796}, "sites": [["V", "6f", 0.2507, 0, 0.5], ["Pd", "1a", 0, 0, 0], ["Pt", "1b", 0.5, 0.5, 0.5]], "relaxed_in": "r²SCAN", "starting_structure": "a calculated one from the Open Quantum Materials Database"}, "values": {"is_altermagnet": false, "largest_spin_moment_within_a_sphere_μB": 0.82}, "ground_state": {"method": "r²SCAN", "program": "dft", "energy_above_hull_meV_per_atom": 27, "magnetic_order": "antiferromagnetic"}, "notes_on_the_results": {"notes": ["In the calculated order, spins are opposed in all of the V–V pairs at 2.40 Å and in half at 2.94 Å. The real crystal's pattern can be another.", "It isn't an altermagnet, since an inversion takes one spin's atoms to the other's, which makes the two spins' bands the same at every k-point. None of the orders that were searched is one."]}}